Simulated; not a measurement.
{"formula": "AlSbO4", "space_group": "I4_1md", "property": "lattice thermal conductivity", "of": {"temperature_K": 600}, "method": {"name": "the phonons' Boltzmann equation with three-phonon, four-phonon and isotope scattering, and wave-like tunnelling between branches, on forces from r²SCAN", "program": "The DFT code, phono3py 4.13 and FourPhonon 1.3, with our own scripts for the force constants", "known_error": "In our test of r²SCAN near 300 K on 44 crystals that are bonded in three dimensions, it lay typically 13% above single crystals' measured values and 50% above polycrystals', and one in ten was off by a factor of 2."}, "notes": ["The conductivity is a mean over directions, for the perfect lattice as it is at 0 K, whether or not that survives to this temperature.", "The force constants were fitted to the forces in 118 randomly displaced supercells, with Born charges found by perturbation theory with r²SCAN.", "The strongest bonds set the cubic forces' share, which says little of a loosely held atom.", "The carriers' medians are weighted by the heat that each mode carries, and that of the free path needn't be the product of the other two. These medians follow whichever modes still carry the heat, so more scattering can raise them.", "Branches are counted from the lowest at each wavevector.", "The phonons' mesh has 686 wavevectors, and a listed mode's share of the heat is that of all its equivalent wavevectors together. The modes nearest Γ also stand for the longer waves that the mesh misses, so their shares, and those of the lowest frequencies, depend on the mesh.", "Tunnelling between branches is in the conductivity, and is left out of the shares of the heat and of the medians.", "The crystal is taken as perfectly ordered, and any mixing of its elements on one kind of site, as in a solid solution, would usually lower the conductivity, and greatly if their masses differ widely.", "An element's sites are numbered in the order in which the structure lists them.", "Wavevectors q are in the reciprocal axes of the conventional cell.", "The values leave out spin–orbit coupling.", "The remaining notes are on the crystal's structure and ground state.", "The gap in r²SCAN is typically 20 to 30% too narrow, by our tests."], "values": {"conductivity_W_per_m_K": 12, "conductivity_by_axis_W_per_m_K": {"a": 12, "b": 12, "c": 13}, "isotopically_pure_conductivity_W_per_m_K": 12, "conductivity_in_100_nm_grains_W_per_m_K": 8.1, "conductivity_by_axis_within_one_100_nm_grain_W_per_m_K": {"a": 7.7, "b": 7.7, "c": 8.9}, "frequency_below_which_heat_is_carried_in_100_nm_grains_cm-1": {"50%": 130, "90%": 335}, "percent_of_heat_by_the_lowest_three_branches_in_100_nm_grains": 70, "lattice_thermal_diffusivity_mm2_per_s": 3.4, "isochoric_heat_capacity_MJ_per_m3_K": 3.63, "heat_carriers": {"median_free_path_nm": 31, "median_speed_km_per_s": 4.0, "median_lifetime_ps": 6.5, "percent_of_heat_capacity_that_carries_half_the_heat": 0.92}, "frequency_below_which_heat_is_carried_cm-1": {"50%": 97, "90%": 259}, "percent_of_heat_by_frequency_cm-1": {"0 to 50": 20, "50 to 100": 31, "100 to 150": 24, "150 to 200": 8, "200 to 250": 6, "250 to 300": 3, "300 to 350": 2, "350 to 400": 1, "over 400": 5}, "percent_of_heat_by_branch": {"1": 38, "2": 21, "3": 21, "4": 2, "5": 3, "6": 3, "7 to 36": 13}, "modes_that_carry_the_most_heat": [{"branch": 1, "at": "q = (1/7, 0, 0)", "equivalent_wavevectors": 4, "frequency_cm-1": 25, "speed_km_per_s": 3.3, "lifetime_ps": 280, "percent_of_heat": 9.3}, {"branch": 3, "at": "q = (1/7, 0, 1/7)", "equivalent_wavevectors": 8, "frequency_cm-1": 94, "speed_km_per_s": 8.2, "lifetime_ps": 11, "percent_of_heat": 4.0}, {"branch": 1, "at": "q = (1/7, 0, 1/7)", "equivalent_wavevectors": 8, "frequency_cm-1": 46, "speed_km_per_s": 4.3, "lifetime_ps": 33, "percent_of_heat": 3.4}, {"branch": 2, "at": "q = (1/7, 0, 0)", "equivalent_wavevectors": 4, "frequency_cm-1": 36, "speed_km_per_s": 4.8, "lifetime_ps": 47, "percent_of_heat": 3.3}, {"branch": 3, "at": "q = (0, 0, 1/7)", "equivalent_wavevectors": 2, "frequency_cm-1": 73, "speed_km_per_s": 8.9, "lifetime_ps": 24, "percent_of_heat": 3.1}, {"branch": 3, "at": "q = (1/7, 1/7, 1/7)", "equivalent_wavevectors": 8, "frequency_cm-1": 106, "speed_km_per_s": 7.7, "lifetime_ps": 7.4, "percent_of_heat": 2.1}, {"branch": 3, "at": "q = (1/7, 0, 0)", "equivalent_wavevectors": 4, "frequency_cm-1": 65, "speed_km_per_s": 8.6, "lifetime_ps": 8.3, "percent_of_heat": 1.8}, {"branch": 2, "at": "q = (1/7, 0, 1/7)", "equivalent_wavevectors": 8, "frequency_cm-1": 57, "speed_km_per_s": 5.1, "lifetime_ps": 11, "percent_of_heat": 1.6}], "heat_capacity_weighted_anharmonic_linewidth_percent_of_frequency": 1.8, "cubic_forces_at_classical_thermal_displacements_percent_of_harmonic": 16, "four_phonon_percent_of_heat_carrying_phonons_scattering": 4, "tunnelling_percent_of_conductivity": 5}, "structure": {"cell": {"a": 6.418, "c": 5.952}, "sites": [["Al", "4a", 0, 0, 0], ["Sb", "4a", 0, 0, 0.4858], ["O", "8b", 0, 0.1903, 0.75], ["O", "8b", 0, 0.1986, 0.2375]], "relaxed_in": "r²SCAN", "starting_structure": "a calculated one from the Open Quantum Materials Database"}, "ground_state": {"method": "r²SCAN", "program": "dft", "energy_above_hull_meV_per_atom": 0, "magnetic_order": "none"}, "notes_on_the_results": {"notes": ["The conductivity would be 4% higher without four-phonon scattering, and 1% higher in the relaxation-time approximation.", "Our own correction for the longest sound waves, which phono3py's mesh samples poorly, gives 14% of the conductivity.", "The grains' walls are taken to scatter every phonon. The conductivity in grains includes 0.65 W/(m K) of tunnelling, which was calculated again with the walls' scattering added to the modes' widths. The values by axis within one grain include tunnelling.", "Tunnelling isn't calculated again for the mean values without four-phonon scattering and with one isotope of each element, but is held at 0.65 W/(m K).", "By the fitted force constants, the lowest optical mode at Γ is 158 cm⁻¹, moving the atoms mostly perpendicular to c, with 100% of its kinetic energy on O (51% on O2 and 49% on O1); and the lowest mode of the waves that double the cell, at the zone-boundary point q = (0, 0, 1), is 115 cm⁻¹, moving the atoms mostly perpendicular to c, with 82% of its kinetic energy on Sb and 12% on O. A mode can be low because its atoms are heavy, so these shares needn't show which atom is held most loosely.", "A separate calculation of its harmonic spectrum, by frozen waves, found no imaginary mode at its own wavevectors."]}, "run_times": {"this_property": ["Drawing of randomly displaced supercells: 2 s on 4 vCPUs (AMD EPYC).", "r²SCAN single point, 48 runs: from 7 s (60 atoms, 2×2×2 k-mesh) to 13 s (60 atoms, 12 k-points) on 16 vCPUs (AMD EPYC), summing to 7.0 min.", "r²SCAN single point, 74 runs: from 9 s (36 atoms, 2×2×2 k-mesh) to 21 s (60 atoms, 6 k-points) on 4 vCPUs (AMD EPYC), summing to 19 min.", "r²SCAN DFPT permittivity and Born charges with their ground state (12 atoms, 5×5×5 k-mesh, further k-points of its own for the field's response): 20 s on 16 vCPUs (AMD EPYC).", "phono3py and FourPhonon, phonon Boltzmann transport with three-phonon scattering and randomly sampled four-phonon processes, after a fit of force constants to given forces (12 atoms, 686 three-phonon q-points): 3.9 min on 16 vCPUs (Intel Xeon).", "Together these used 4.3 vCPU-hours."]}}